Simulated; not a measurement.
{"formula": "GdMg2", "space_group": "Fd-3m", "property": "electric field gradients and quadrupole couplings", "method": {"name": "r²SCAN", "program": "dft", "known_error": "In our tests on 74 crystals, none a known magnet or with a U, 83 quadrupole couplings lay typically 10% from the measured ones, but small ones can be far off, and in four salts with nearly degenerate d orbitals Fe's Mössbauer splittings were mostly 1.6 to 3 times too large."}, "notes": ["The gradients are for atoms at rest. Vzz is the tensor's principal value of largest size. A coupling is the size of eQVzz/h, for the isotope's tabulated quadrupole moment Q (Stone, IAEA, INDC(NDS)-0833, 2021).", "Spin–orbit coupling is left out, which can move the gradients at and beside Gd. In our tests it moved some heavy elements' by next to nothing, and Bi's in Bi₂Se₃ by over half.", "The gradient at Gd is less sure than the known error says: in our tests on three metals, Gd's was 0.4 to 1.6 times the measured one.", "The remaining notes are on the crystal's structure and ground state.", "r²SCAN can choose the wrong magnetic order in a metal."], "caution": "Some of these results are doubtful; see the notes after them.", "values": {"sites": {"Gd": {"Vzz_1e21_V_per_m2": 6.66, "asymmetry": 0.0, "isotope": "155Gd", "quadrupole_coupling_size_MHz": 205, "highest_NQR_line_MHz": 102}, "Mg": {"Vzz_1e21_V_per_m2": 0.56, "asymmetry": 0.74, "isotope": "25Mg", "quadrupole_coupling_size_MHz": 2.68, "highest_NQR_line_MHz": 0.739}}}, "structure": {"origin_choice": 2, "cell": {"a": 8.599}, "sites": [["Gd", "8a", 0.125, 0.125, 0.125], ["Mg", "16d", 0.5, 0.5, 0.5]], "relaxed_in": "r²SCAN", "starting_structure": "a measured one from the Crystallography Open Database"}, "ground_state": {"method": "r²SCAN", "program": "dft", "energy_above_hull_meV_per_atom": 0, "magnetic_order": "antiferromagnetic"}, "notes_on_the_results": {"notes": ["At Mg, a coarser mesh of k-points changes the gradient by 6%.", "At Gd, a coarser mesh of k-points may change the gradient by up to a quarter, or by 0.04 × 10²¹ V/m² where it is small.", "The gradients are those of the magnetic state, whose order, uneven filling of the orbitals or slight distortion can give a site a gradient or an asymmetry that the structure's symmetry forbids. Where it makes a site's atoms differ, the largest is given. Vzz runs from −0.02 to +0.56 at Mg. An NQR line leaves out the hyperfine field of that order, which would split it.", "The remaining notes are on the crystal's structure and ground state.", "In its magnetic order, a distortion shifts atoms by up to 0.01 Å, which is averaged out in the structure that is given."]}, "run_times": {"this_property": ["r²SCAN single point with electric field gradients, 2 runs (12 atoms, spin-polarised): 29 s (256 k-points) and 61 s (784 k-points) on 16 vCPUs (AMD EPYC)."]}}